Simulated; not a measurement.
{"formula": "Sc3InO", "space_group": "Cmcm", "property": "orbital make-up of the electronic states", "method": {"name": "r²SCAN, with Löwdin's projections of the states", "program": "our DFT code", "known_error": "In our tests on 61 crystals, our DFT code and VASP agreed within 0.05 eV on a centre and 1 point on a share nine times in ten, but another choice of orbitals often changes a share by 10 to 60% of itself, and typically moves a centre by 0.1 eV, or by 0.3 for an early metal's d and 0.7 for a metal's p."}, "notes": ["Our DFT code projects the states on free atoms' orbitals, made orthogonal by Löwdin's method, and our own script averages over energy, so counts and shares are approximate.", "A shell's centre is the mean energy of the middle 80% of its filled states, over all its element's atoms, and its marks are the means around their 10% and 90% points. Its count includes its share of the bonds, so a formally empty shell has one too.", "What a shell has below the lowest energy that is counted, as in the 2s bands of N, O and F, is left out, so its count can be short.", "Energies are from the Fermi level, and states are counted down to −12 eV, or −17 for In 5s. A shell may have gaps between its marks, so its centre is a mean and needn't be a level. Weight in a distant band can pull a mark far out, and the centre too.", "Densities of states are of both spins, and are converged to about 5%, except beside narrow peaks and in dips. Those at the Fermi level are averaged over about 0.1 eV, so beside a steep edge they take in its tail.", "The rest of the states lies in shells that aren't named, such as most elements' outer s, or in no orbital, as between the atoms. Most metals' empty p shells aren't projected on, so their neighbours' counts and shares take in part of that weight.", "The d shell of Sc is wide enough to take in part of the neighbours' states, so its weight in the filled states and at the Fermi level can be too high.", "These states are calculated without spin–orbit coupling, which would split In 5p."], "structure": {"cell": {"a": 3.369, "b": 11.809, "c": 9.069}, "sites": [["Sc", "4c", 0, 0.0333, 0.25], ["Sc", "8f", 0, 0.3782, 0.0368], ["In", "4c", 0, 0.7474, 0.25], ["O", "4a", 0, 0, 0]], "relaxed_in": "r²SCAN", "starting_structure": "a calculated one from the Alexandria database"}, "values": {"filled_shells": {"Sc 3d": {"electrons_per_atom": 1.8, "centre_eV": -1.72, "lower_mark_eV": -6.4, "upper_mark_eV": -0.2}, "In 5s": {"electrons_per_atom": 1.2, "centre_eV": -6.0, "lower_mark_eV": -7.5, "upper_mark_eV": -3.5}, "In 5p": {"electrons_per_atom": 2.7, "centre_eV": -2.01, "lower_mark_eV": -4.5, "upper_mark_eV": -0.9}, "O 2p": {"electrons_per_atom": 5.0, "centre_eV": -6.51, "lower_mark_eV": -7.0, "upper_mark_eV": -5.8}}, "states_at_the_fermi_level_per_eV_per_atom": 0.61, "mean_states_per_eV_per_atom_in_ranges_from_the_fermi_level": {"−1.5 to 0 eV": 0.62, "−0.3 to 0 eV": 0.61, "0 to 0.3 eV": 0.67, "0 to 1.5 eV": 0.71}, "shares_at_the_fermi_level_percent": {"Sc 3d": 87, "In 5p": 6, "O 2p": 1, "In 5s": 1, "the rest": 6}, "states_at_the_fermi_level_per_eV_per_atom_of_its_element": {"Sc 3d": 0.89, "In 5s": 0.017, "In 5p": 0.17, "O 2p": 0.021}}, "ground_state": {"method": "r²SCAN", "program": "our DFT code", "energy_above_hull_meV_per_atom": 48, "magnetic_order": "none"}, "notes_on_the_results": {"notes": ["Within 1.5 eV of the Fermi level the density of states, per eV and atom and averaged over about 0.1 eV, is highest (1.07) at the upper end of that range. Within 1.5 eV of the Fermi level it is lowest (0.42) at −0.40 eV.", "The remaining notes are on the crystal's structure and ground state.", "The crystal lies 48 meV per atom above another structure of this formula, one from OQMD in space group Pm-3m."]}, "run_times": {"this_property": ["Our DFT code, r²SCAN single point with density of states (10 atoms, 484 k-points, 3,200-point k-mesh for the density of states): 47 s on 16 vCPUs (AMD EPYC)."]}}